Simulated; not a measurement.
{"formula": "Ca2Pt4Al3Si", "space_group": "P-4m2", "property": "plasma frequency and Fermi velocity", "method": {"name": "r²SCAN", "program": "The DFT code and BoltzTraP2 26.3.1", "known_error": "In our tests on 28 metals, its plasma frequencies missed the measured ones by 13% in the median and were mostly too high, most of all in the magnets Fe and FeSn, at 1.7 and 2.6 times the measured."}, "notes": ["BoltzTraP2 interpolated the bands from 720 irreducible k-points. The sums over the Fermi surface are at 300 K, without spin–orbit coupling. The plasma frequency is Drude's, unscreened. All electrons are taken to have one mean free path λ, which isn't calculated. Correlations that make electrons heavier are left out."], "structure": {"cell": {"a": 4.173, "c": 10.439}, "sites": [["Ca", "2g", 0, 0.5, 0.256], ["Pt", "1a", 0, 0, 0], ["Pt", "1b", 0.5, 0.5, 0], ["Pt", "2g", 0, 0.5, 0.6285], ["Al", "1c", 0.5, 0.5, 0.5], ["Al", "2g", 0, 0.5, 0.8666], ["Si", "1d", 0, 0, 0.5]], "relaxed_in": "r²SCAN", "starting_structure": "a calculated one from the Alexandria database"}, "values": {"plasma_frequency_eV": 3.88, "rms_fermi_velocity_1e5_m_per_s": 4.95, "resistivity_times_mean_free_path_1e-16_ohm_m2": 17.0, "lowest_plasma_frequency_eV": 2.83, "highest_plasma_frequency_eV": 4.31, "resistivity_times_mean_free_path_along_best_axis_1e-16_ohm_m2": 13.8, "resistivity_times_mean_free_path_along_worst_axis_1e-16_ohm_m2": 32.2}, "ground_state": {"method": "r²SCAN", "program": "dft", "energy_above_hull_meV_per_atom": 32, "magnetic_order": "none"}, "notes_on_the_results": {"notes": ["The plasma frequency is 4.31 eV in the ab plane and 2.83 along c, with a root mean square of 3.88. On their own k-mesh, these sums have 0.43 states per eV and atom at the Fermi level.", "The resistivity times λ is 13.8 × 10⁻¹⁶ Ω m² in the ab plane and 32.2 along c, with a harmonic mean of 17.0."]}, "run_times": {"this_property": ["r²SCAN single point with band energies (10 atoms, 256 k-points, bands at 50 k-points): 20 s on 4 vCPUs (AMD EPYC).", "r²SCAN single point with band energies, 6 runs (10 atoms, 256 k-points): from 14 s (bands at 276 k-points) to 21 s (bands at 320 k-points) on 16 vCPUs (AMD EPYC), summing to 1.7 min.", "BoltzTraP2, band interpolation and Boltzmann transport, 4 runs (10 atoms): from 5 s (9 bands, 50 irreducible k-points) to 8 s (10 bands, 720 irreducible k-points) on 4 vCPUs (Intel Xeon), summing to 24 s.", "Together these used 31 vCPU-minutes."]}}